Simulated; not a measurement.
{"formula": "Te4O9", "space_group": "R-3", "property": "lattice thermal conductivity", "of": {"temperature_K": 300}, "method": {"name": "the phonons' Boltzmann equation with three-phonon, four-phonon and isotope scattering, and wave-like tunnelling between branches, on forces from r²SCAN+rVV10", "program": "The DFT code, phono3py 4.13 and FourPhonon 1.3, with our own scripts for the force constants", "known_error": "In our test of r²SCAN+rVV10 near 300 K on 14 crystals of layers or chains, and none of molecules, it was typically a factor of 1.4 from the measured value, and mostly too high."}, "notes": ["The conductivity is a mean over directions, for the perfect lattice as it is at 0 K, whether or not that survives to this temperature.", "The force constants were fitted to the forces in 54 randomly displaced supercells, with Born charges found by perturbation theory with r²SCAN.", "Across weak bonds the value is the least sure: in three layered crystals, other random supercells moved it by 11 to 24%, and the ratio of the best direction to the worst by up to 37%.", "The strongest bonds set the cubic forces' share, which says little of a loosely held atom.", "The carriers' medians are weighted by the heat that each mode carries, and that of the free path needn't be the product of the other two. These medians follow whichever modes still carry the heat, so more scattering can raise them.", "The carriers' speed along a direction is only its part that way, and the figures that name no direction are of the mean.", "Branches are counted from the lowest at each wavevector.", "The phonons' mesh has 225 wavevectors, and a listed mode's share of the heat is that of all its equivalent wavevectors together. The modes nearest Γ also stand for the longer waves that the mesh misses, so their shares, and those of the lowest frequencies, depend on the mesh.", "Tunnelling between branches is in the conductivity, and is left out of the shares of the heat and of the medians. Tunnelling isn't calculated again for any figure in grains, with one isotope or without four-phonon scattering.", "The grains' walls are taken to scatter every phonon.", "Wavevectors q are in the reciprocal axes of the conventional cell.", "The values leave out spin–orbit coupling.", "The remaining notes are on the crystal's structure and ground state.", "The gap in r²SCAN+rVV10 is typically 20 to 30% too narrow, by our tests."], "values": {"conductivity_W_per_m_K": 2.9, "conductivity_by_axis_W_per_m_K": {"a": 3.7, "b": 3.7, "c": 1.3}, "isotopically_pure_conductivity_W_per_m_K": 2.9, "conductivity_in_100_nm_grains_W_per_m_K": 2.1, "lattice_thermal_diffusivity_mm2_per_s": 1.3, "isochoric_heat_capacity_MJ_per_m3_K": 2.26, "heat_carriers": {"median_free_path_nm": 40, "median_speed_km_per_s": 2.2, "median_lifetime_ps": 14, "percent_of_heat_capacity_that_carries_half_the_heat": 0.63}, "heat_carriers_along_the_best_direction": {"median_speed_km_per_s": 1.7, "median_lifetime_ps": 14, "percent_of_heat_capacity_that_carries_half_the_heat": 0.4}, "heat_carriers_along_the_worst_direction": {"median_speed_km_per_s": 1.4, "median_lifetime_ps": 22, "percent_of_heat_capacity_that_carries_half_the_heat": 0.22}, "frequency_below_which_heat_is_carried_cm-1": {"50%": 40, "90%": 124}, "percent_of_heat_by_frequency_cm-1": {"0 to 50": 64, "50 to 100": 25, "100 to 150": 4, "150 to 200": 1, "200 to 250": 1, "250 to 300": 2, "over 300": 3}, "percent_of_heat_by_branch": {"1": 17, "2": 33, "3": 29, "4": 2, "5": 3, "6": 4, "7 to 78": 13}, "modes_that_carry_the_most_heat": [{"branch": 2, "at": "q = (1/5, 0, 0)", "equivalent_wavevectors": 6, "frequency_cm-1": 23, "speed_km_per_s": 2.7, "lifetime_ps": 48, "percent_of_heat": 7.7}, {"branch": 3, "at": "q = (0, 1/5, 1/3)", "equivalent_wavevectors": 6, "frequency_cm-1": 45, "speed_km_per_s": 4.1, "lifetime_ps": 21, "percent_of_heat": 6.3}, {"branch": 3, "at": "q = (1/5, 0, 0)", "equivalent_wavevectors": 6, "frequency_cm-1": 39, "speed_km_per_s": 4.0, "lifetime_ps": 18, "percent_of_heat": 6.1}, {"branch": 2, "at": "q = (1/5, 0, 1/3)", "equivalent_wavevectors": 6, "frequency_cm-1": 26, "speed_km_per_s": 2.9, "lifetime_ps": 37, "percent_of_heat": 5.8}, {"branch": 1, "at": "q = (1/5, 0, 0)", "equivalent_wavevectors": 6, "frequency_cm-1": 14, "speed_km_per_s": 1.8, "lifetime_ps": 52, "percent_of_heat": 3.3}, {"branch": 2, "at": "q = (0, 1/5, 1/3)", "equivalent_wavevectors": 6, "frequency_cm-1": 24, "speed_km_per_s": 2.2, "lifetime_ps": 32, "percent_of_heat": 2.9}, {"branch": 3, "at": "q = (1/5, 0, 1/3)", "equivalent_wavevectors": 6, "frequency_cm-1": 40, "speed_km_per_s": 3.4, "lifetime_ps": 12, "percent_of_heat": 2.5}, {"branch": 1, "at": "q = (1/5, 0, 1/3)", "equivalent_wavevectors": 6, "frequency_cm-1": 24, "speed_km_per_s": 2.3, "lifetime_ps": 27, "percent_of_heat": 2.4}], "heat_capacity_weighted_anharmonic_linewidth_percent_of_frequency": 1.9, "cubic_forces_at_classical_thermal_displacements_percent_of_harmonic": 14, "four_phonon_percent_of_heat_carrying_phonons_scattering": 8, "tunnelling_percent_of_conductivity": 12}, "structure": {"cell": {"a": 9.327, "c": 14.464}, "sites": [["Te", "6c", 0, 0, 0.1817], ["Te", "18f", 0.0214, 0.2847, 0.5808], ["O", "18f", 0.0187, 0.1735, 0.2593], ["O", "18f", 0.0303, 0.7713, 0.5461], ["O", "18f", 0.0328, 0.1795, 0.9004]], "relaxed_in": "r²SCAN+rVV10", "starting_structure": "a measured one from the Crystallography Open Database"}, "ground_state": {"method": "r²SCAN+rVV10", "program": "dft", "energy_above_hull_meV_per_atom": 0, "magnetic_order": "none"}, "notes_on_the_results": {"notes": ["The conductivity would be 8% higher without four-phonon scattering, and unchanged in the relaxation-time approximation.", "Our own correction for the longest sound waves, which phono3py's mesh samples poorly, gives 15% of the conductivity.", "A separate calculation of its harmonic spectrum, by frozen waves, found no imaginary mode at its own wavevectors."]}, "run_times": {"this_property": ["Drawing of randomly displaced supercells: 3 s on 4 vCPUs (Intel Xeon).", "r²SCAN+rVV10 single point, 34 runs: from 7 s (78 atoms, 4 k-points) to 82 s (130 atoms, 4 k-points) on 16 vCPUs, summing to 8.6 min.", "r²SCAN+rVV10 single point, 2 runs (130 atoms, 4 k-points): 3 s each on one H100 GPU.", "r²SCAN+rVV10 single point, 22 runs: from 23 s (104 atoms, 2 k-points) to 2.9 min (130 atoms, 2 k-points) on 4 vCPUs, summing to 20 min.", "r²SCAN DFPT permittivity and Born charges with their ground state (26 atoms, 50 k-points, 50-point k-mesh for the density and further k-points of its own for the field's response): 38 s on 4 vCPUs (AMD EPYC 9R45).", "phono3py and FourPhonon, phonon Boltzmann transport with three-phonon scattering and randomly sampled four-phonon processes, after a fit of force constants to given forces (26 atoms, 225 three-phonon q-points): 5.0 min on 16 vCPUs (Intel Xeon).", "Together these used 5.0 vCPU-hours and 6 s of an H100."]}}